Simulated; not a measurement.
{"formula": "Ni4Ga3Al", "space_group": "R3", "property": "plasma frequency and Fermi velocity", "method": {"name": "r²SCAN", "program": "The DFT code and BoltzTraP2 26.3.1", "known_error": "In our tests on 28 metals, its plasma frequencies missed the measured ones by 13% in the median and were mostly too high, most of all in the magnets Fe and FeSn, at 1.7 and 2.6 times the measured."}, "notes": ["BoltzTraP2 interpolated the bands from 926 irreducible k-points. The sums over the Fermi surface are at 300 K, without spin–orbit coupling. The plasma frequency is Drude's, unscreened. All electrons are taken to have one mean free path λ, which isn't calculated. Correlations that make electrons heavier are left out."], "structure": {"cell": {"a": 6.491, "c": 7.992}, "sites": [["Ni", "3a", 0, 0, 0], ["Ni", "9b", 0.0245, 0.7624, 0.4748], ["Ga", "9b", 0.1018, 0.3932, 0.9089], ["Al", "3a", 0, 0, 0.7006]], "relaxed_in": "r²SCAN", "starting_structure": "a calculated one from the Open Quantum Materials Database"}, "values": {"plasma_frequency_eV": 3.14, "rms_fermi_velocity_1e5_m_per_s": 3.82, "resistivity_times_mean_free_path_1e-16_ohm_m2": 19.8, "lowest_plasma_frequency_eV": 3.07, "highest_plasma_frequency_eV": 3.17, "resistivity_times_mean_free_path_along_best_axis_1e-16_ohm_m2": 19.4, "resistivity_times_mean_free_path_along_worst_axis_1e-16_ohm_m2": 20.6}, "ground_state": {"method": "r²SCAN", "program": "dft", "energy_above_hull_meV_per_atom": 13, "magnetic_order": "none"}, "notes_on_the_results": {"notes": ["The plasma frequency is 3.17 eV in the ab plane and 3.07 along c, with a root mean square of 3.14. On their own k-mesh, these sums have 0.31 states per eV and atom at the Fermi level.", "The resistivity times λ is 19.4 × 10⁻¹⁶ Ω m² in the ab plane and 20.6 along c, with a harmonic mean of 19.8."]}, "run_times": {"this_property": ["r²SCAN single point with band energies (8 atoms, 432 k-points, bands at 120 k-points): 19 s on 4 vCPUs (AMD EPYC).", "r²SCAN single point with band energies, 4 runs (8 atoms, 432 k-points): from 14 s (bands at 342 k-points) to 29 s (bands at 926 k-points) on 16 vCPUs (AMD EPYC), summing to 73 s.", "BoltzTraP2, band interpolation and Boltzmann transport, 3 runs (8 atoms, 4 bands): from 3 s (120 irreducible k-points) to 6 s (926 irreducible k-points) on 4 vCPUs (Intel Xeon), summing to 13 s.", "Together these used 22 vCPU-minutes."]}}